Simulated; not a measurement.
{"formula": "La2MnAgAs2O2", "space_group": "P-4m2", "property": "magnetic moments under pressure", "method": {"name": "r²SCAN, from cells of slightly less and more volume with the shape and atoms relaxed, at 0 K", "program": "dft", "known_error": "In our tests of r²SCAN on three strongly magnetic metals, the net moment's fall with pressure was within 12% of the measured one in two of them, but three times too small in YFe₂, and in 29 crystals whose d ln m/d ln V was 1 or more, another meta-GGA found no magnetic order in half, and typically differed by a factor of two in the rest."}, "notes": ["The remaining notes are on the crystal's structure and ground state.", "r²SCAN can give a metal moments that are too large, or that the real one lacks, and can choose the wrong order."], "values": {"log_moment_slope_with_log_volume": 0.34, "hydrostatic_bulk_modulus_GPa": 71.7}, "structure": {"cell": {"a": 4.142, "c": 9.135}, "sites": [["La", "2g", 0, 0.5, 0.3696], ["Mn", "1a", 0, 0, 0], ["Ag", "1b", 0.5, 0.5, 0], ["As", "2g", 0, 0.5, 0.8268], ["O", "1c", 0.5, 0.5, 0.5], ["O", "1d", 0, 0, 0.5]], "relaxed_in": "r²SCAN", "starting_structure": "a calculated one from the Open Quantum Materials Database"}, "ground_state": {"method": "r²SCAN", "program": "dft", "energy_above_hull_meV_per_atom": 36, "magnetic_order": "ferromagnetic"}, "notes_on_the_results": {"notes": ["With 2% less and more volume (steps of 0.02 in ln V), and the shape and atoms relaxed, in the same magnetic order, the pressure changes by +1.49 and −1.37 GPa, which is a bulk modulus of 71.7 GPa. Each 1% of volume changes a by 0.19% and c by 0.61%.", "The integral of the spin density's size, which is 0.60 μB per atom, changes by −0.69% when squeezed and by +0.69% when stretched, so d ln m/d ln V is 0.34. The net moment doesn't change."]}, "run_times": {"this_property": ["r²SCAN relaxation in a fixed cell, 7 runs (8 atoms, 576 k-points, spin-polarised): from 22 s (2 steps) to 62 s (3 steps) on 16 vCPUs (AMD EPYC), summing to 4.0 min."]}}